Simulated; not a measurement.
{"formula": "Mg2Nb2O7", "space_group": "C2/m", "property": "spin–orbit splittings at the band edges", "method": {"name": "r²SCAN with spin–orbit coupling", "program": "dft", "known_error": "In our tests on 11 semiconductors with no atom heavier than tellurium, r²SCAN's split-off energies were typically 5% under the measured ones (in Carrier and Wei, arXiv:cond-mat/0403409), while its gaps are usually too narrow, and its spin splittings have had only one test against measurement (Sakano et al., arXiv:1205.3005)."}, "notes": ["The bands, and so the gap, were made self-consistent with spin–orbit coupling, with no atom moved.", "The crystal has an inversion, which with time reversal keeps every level twofold, so no band's spins are split.", "Coordinates of k are in the reciprocal axes of the conventional cell.", "The remaining notes are on the crystal's structure and ground state.", "In a wide-gap oxide of Ti, V, Nb, Ta, Mo or W, the gap in r²SCAN is typically 0 to 15% below the measured edge of absorption, by our tests."], "values": {"r²SCAN_gap_without_the_coupling_eV": 3.9, "r²SCAN_gap_with_the_coupling_eV": 3.9, "valence_top_at": "Γ", "conduction_bottom_at": "zone-boundary point k = (0, 1, 0)", "valence_spin_splitting_meV": 0, "valence_spin_splitting_coefficient_α_eV_Å": 0, "conduction_spin_splitting_meV": 0, "conduction_spin_splitting_coefficient_α_eV_Å": 0}, "structure": {"cell": {"a": 6.596, "b": 8.725, "c": 5.274, "beta": 102.08}, "sites": [["Mg", "4g", 0, 0.3155, 0], ["Nb", "4i", 0.2536, 0, 0.3903], ["O", "2c", 0, 0, 0.5], ["O", "4i", 0.4395, 0, 0.7283], ["O", "8j", 0.2218, 0.1759, 0.1986]], "relaxed_in": "r²SCAN", "starting_structure": "a calculated one from the Alexandria database"}, "ground_state": {"method": "r²SCAN", "program": "dft", "energy_above_hull_meV_per_atom": 65, "magnetic_order": "none"}, "notes_on_the_results": {"notes": ["Without the coupling, neither edge is a threefold level that lies clear of the other bands, so no split-off energy is given.", "The remaining notes are on the crystal's structure and ground state.", "Another structure of this formula, one built by analogy with a form of Mg₂V₂O₇, in space group P-1, lies 20 meV per atom below the crystal."]}, "run_times": {"this_property": ["r²SCAN+SOC single point with band energies (11 atoms, 75 k-points, with a search for the band edges over many further k-points): 85 s on 16 vCPUs (AMD EPYC)."]}}